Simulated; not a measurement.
{"formula": "Y2(CO3)3", "space_group": "I2_13", "property": "point defect", "of": {"defect": "interstitial O"}, "method": {"name": "HSE06 supercell at one k-point, with the atoms held where r²SCAN left them after a search in PBEsol, and corrected for its size", "program": "VASP 6.6.1, with our DFT code for the band gap and the permittivities, and pydefect 0.10.1 for the correction"}, "notes": ["Each charge's spin was chosen at a k-point that splits degenerate levels, and in PBEsol unless another came close there, so a higher one may be the true one. Only its likeliest places were calculated, so a lower one may have been missed. Only the nearest neighbours are listed, so longer bonds may be left out.", "The remaining notes are on the crystal's structure and ground state.", "The gap in r²SCAN is typically 20 to 30% too narrow, by our tests."], "caution": "Some of these results are doubtful; see the notes after them.", "values": {"host_band_gap_eV": 7.73, "stable_charges": [2, 1, 0, -1, -2], "transition_levels": [{"charges": "+2/+1", "above_valence_band_eV": 0.37, "below_conduction_band_eV": 7.36}, {"charges": "+1/0", "above_valence_band_eV": 1.78, "below_conduction_band_eV": 5.95}, {"charges": "0/-1", "above_valence_band_eV": 3.95, "below_conduction_band_eV": 3.78}, {"charges": "-1/-2", "above_valence_band_eV": 4.08, "below_conduction_band_eV": 3.65}]}, "structure": {"cell": {"a": 9.12}, "sites": [["Y", "8a", 0.0281, 0.0281, 0.0281], ["C", "12b", 0.3371, 0, 0.25], ["O", "12b", 0.4778, 0, 0.25], ["O", "24c", 0.0032, 0.3723, 0.2694]], "relaxed_in": "r²SCAN", "starting_structure": "a guess, made by putting other elements into another crystal's structure, and relaxing or resizing it with learned potentials"}, "ground_state": {"method": "r²SCAN", "program": "our DFT code", "energy_above_hull_meV_per_atom": 0, "magnetic_order": "none"}, "notes_on_the_results": {"notes": ["Charges from +2 to −2 were calculated, in a supercell of 112 atoms whose images lie 12.9 Å apart. There, at one mean-value k-point, away from Γ, VASP relaxed 16 defect structures with PBEsol, and then, with r²SCAN, the best at each charge that the defect held. A relaxation stops, often at its first step in the second functional, once it is predicted to gain under 4 meV more in the first or 8 meV in the second, and that gain is counted. One that runs out of steps may have up to 50 meV left. The size correction (after Kumagai and Oba) uses a static permittivity of 7.4.", "VASP then ran HSE06 on five of the defect's structures and on the perfect cell, with the atoms held. Those are the states that were stable in r²SCAN or might become so, and the hybrid hasn't tested any other charge. The valence-band top is the perfect cell's highest level, moved by r²SCAN's step from its k-point to the true top, and the gap of 7.7 eV is HSE06's by our DFT code.", "As the Fermi level rises through the gap, the defect's charge goes from +2 to +1, then 0, then −1, then −2. (+2/+1) lies 0.37 eV above the valence-band top and 7.36 eV below the conduction-band bottom. (+1/0) lies 1.78 eV above the valence-band top and 5.95 eV below the conduction-band bottom. (0/−1) lies 3.95 eV above the valence-band top and 3.78 eV below the conduction-band bottom. (−1/−2) lies 4.08 eV above the valence-band top and 3.65 eV below the conduction-band bottom.", "At a charge of −2, it has 2 C at 1.46 Å, and 2 C atoms have moved 0.7 to 0.9 Å towards it. At a charge of −1, with one unpaired electron and 77% of the atoms' spin on one O, it has 1 C at 1.39 Å. At a charge of 0, it has 1 O at 1.43 Å. At a charge of +1, with one unpaired electron and 67% of the atoms' spin on one O, it has 1 O at 1.32 Å. At a charge of +2, it has 2 O at 1.41 to 1.51 Å, and one O atom has moved 1.4 Å off its site.", "At a charge of +2, HSE06 leaves a force of 1.3 eV/Å, net of any in the perfect cell, on an atom, so that state might gain up to some tenths of an eV by relaxing.", "The charge −1 is stable by only 0.06 eV, which is within this method's error, so it may not be stable at all. In the study in r²SCAN, the last hole at a charge of +2 is bound hardly more deeply, if at all, than one that traps itself in the perfect crystal, which gains 1.45 eV with its self-interaction avoided. So it may belong or pass to the host, and that charge may not be stable. HSE06 often makes so wide a gap too narrow, by a few tenths of an eV or, in the widest, by over 2 eV, so levels may lie further from one edge or both than is given, and one just inside the true gap may be missed."], "on_the_method": {"known_error": "This sort of defect wasn't checked systematically, but donors' levels deeper than 0.1 eV were 0.3 eV from measured ones on average, and anion vacancies' 0.5 eV."}}, "run_times": {"this_property": ["Our DFT code, r²SCAN single point (28 atoms, 3×3×3 k-mesh): 11 s on 4 vCPUs (AMD EPYC).", "Our DFT code, HSE06 single point with band energies (28 atoms, 3×3×3 k-mesh, bands at 3 k-points): 75 s on 16 vCPUs (AMD EPYC).", "Our DFT code, r²SCAN single point with band energies (28 atoms, 4×4×4 k-mesh, bands at 4 k-points): 17 s on 4 vCPUs (AMD EPYC).", "Our DFT code, r²SCAN DFPT Γ-point phonons, permittivity and Born charges with their ground state (28 atoms, 3×3×3 k-mesh, further k-points of its own for the field's response): 43 s on 16 vCPUs (AMD EPYC).", "pydefect, finite-size charge corrections, 20 runs: 2 to 6 s each on 4 vCPUs, summing to 51 s.", "Its runs, timed or not, include those on the perfect crystal, and the semilocal search for the defect's structures."]}}